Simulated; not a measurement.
{"formula": "Ca2Rh5GaGe2", "space_group": "P4/mbm", "property": "Bader charges", "method": {"name": "r²SCAN, with Bader's analysis of the density", "program": "our DFT code", "known_error": "In our tests on over 100 crystals, our DFT code's and VASP's mean charges of an element differed by 0.01 e in the median, and by about 0.3 e at most, in perchlorates, where our DFT code's match a calculation with all the electrons."}, "notes": ["Sites are numbered by element in the order of the structure's list, and are given only where an element's atoms differ by 0.05 e or more.", "A Bader charge is not an oxidation state: in a salt it's usually smaller, and in an alloy it also counts how the atoms share the space.", "Our own script averages the atoms' charges, and gives any maximum of the density on a bond between two like atoms of a non-metal or metalloid to those atoms.", "Electrons between the atoms, as in an electride, count as an atom's unless the density has a maximum there."], "structure": {"cell": {"a": 9.935, "c": 3.316}, "sites": [["Ca", "4g", 0.1717, 0.6717, 0], ["Rh", "2c", 0, 0.5, 0.5], ["Rh", "8j", 0.0664, 0.2015, 0.5], ["Ga", "2a", 0, 0, 0], ["Ge", "4g", 0.3715, 0.8715, 0]], "relaxed_in": "r²SCAN", "starting_structure": "a calculated one from the Alexandria database"}, "values": {"mean_charges_e": {"Ca": 1.35, "Rh": -0.67, "Ga": 0.37, "Ge": 0.15}, "charges_of_unlike_sites_e": {"Rh1": -0.75, "Rh2": -0.66}, "mean_basin_volumes_Å3": {"Ca": 12.1, "Rh": 19.7, "Ga": 14.1, "Ge": 13.5}}, "ground_state": {"method": "r²SCAN", "program": "our DFT code", "energy_above_hull_meV_per_atom": 49, "magnetic_order": "none"}, "run_times": {"this_property": ["Our DFT code, r²SCAN single point with Bader charges (20 atoms, 288 k-points): 32 s on 16 vCPUs (Intel Xeon)."]}}